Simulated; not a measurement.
{"material": "amorphous SiO₂/largely crystalline HfO₂ with an oxide layer of 75% Li and 25% Al", "family": "dipole layers between amorphous silica and largely crystalline hafnia", "design": {"dopant": "Al", "codopant": "Li", "share": 75}, "added_cations_1e14_per_cm2": {"Al": 1.81, "Li": 5.44}, "method": "Learned potentials made this structure. NEP89 quenched the two films, and PET-MAD relaxed them, and then, with every mass set to 25 u, melted the middle of the stack at 5000 K, held it at 3200 K for 4.5 ps, cooled it to 1400 K in 9 ps and then to 100 K, and relaxed it. r²SCAN at 500 eV (PAW, Γ point, dipole correction) then relaxed it for up to 12 steps, towards 0.12 eV/Å. Atoms tagged 0 stayed where the potentials put them, and those tagged 2 moved as one body. The undoped stacks' and crystalline oxides' values were calculated beforehand in the DFT code, with the same PAW files. A threshold shift is the vacuum step of a blank, which is the same stack with a layer of HfO₂, less this stack's.", "check_against_measurements": "This method missed its check: for six elements, differences between mean shifts were 0.32 V off, where 0.25 was allowed and predicting no change gives 0.44. That supports a large change's direction, and not its size. The other quantities are unchecked. Measured with Al alone, in other stacks: +40 mV for each 10¹⁴/cm² (Suarez-Segovia et al., IEEE Electron Device Letters), and +0.12 V for 0.56 nm of its oxide (Zheng et al., IEEE Transactions on Electron Devices, 2022). No measured shift was compared for Li.", "limits": "There is no silicon channel, gate metal or fixed charge, and the layer was put at the interface by hand. The potentials have no explicit long-range electrostatics. PET-MAD's energies favour large dipoles more than r²SCAN's do, so it probably exaggerates differences between layers. The slab's free faces can set its gap. The melt's height is fixed by an assumed volume for each oxide, which the added thickness mostly repeats.", "note": "This is one small glass. Its step scatters from glass to glass by 0.6 to 1.2 V, depending on the layer, so only the mean of many is a prediction. A state's shares are as the DFT code divides it among the atoms, and another division would give other shares.", "zero_of_the_shifts": "The blank only adds HfO₂ to HfO₂, which should shift nothing, yet its vacuum step lies 0.26 ± 0.05 V from that of the stack with no layer, for an unknown cause. So the zero of these shifts is unsure by about that much, and those from the blank were mostly more negative than the measured ones.", "threshold_shift_of_all_cells_V": {"mean": -0.633, "standard_error": 0.081, "cells": 126, "mean_from_the_stack_with_no_layer": -0.372}, "r2SCAN": {"vacuum_step_hafnia_less_silica_eV": -1.419, "slab_gap_eV": 3.744, "highest_filled_state_shares": {"O": 0.93, "Si": 0.05, "Hf": 0.0, "Li": 0.02, "Al": 0.0}, "lowest_empty_state_shares": {"O": 0.39, "Si": 0.0, "Hf": 0.6, "Li": 0.01, "Al": 0.0}, "threshold_shift_V": -0.004, "largest_force_left_eV_per_angstrom": 0.103, "dopants": {"Al": {"effective_coordination_number": 3.97, "oxygen_bond_angstrom": 1.77, "share_of_its_oxygens_on_Si": 0.0, "share_of_its_oxygens_on_Hf": 1.0}, "Li": {"effective_coordination_number": 2.56, "oxygen_bond_angstrom": 1.906, "share_of_its_oxygens_on_Si": 0.36, "share_of_its_oxygens_on_Hf": 0.86}}, "Si_O_Si_bridges": 43, "oxygens_on_one_Si": 10, "O_O_bonds": 0}, "structure_from_the_learned_potentials": {"cell_angstrom": [10.5, 10.5, 28.0], "elements": "O O Si O O O O O O Si Si O Si Si Si O O O Si O O O Si O O O Si Si O O Si O O O Si O Si O O Si O O O O O Si O Si O Si Si O O Si Si Si O O O O O Si O O O O Si Si O O O O Hf Hf O Hf O O Hf O Hf O O Hf Hf O Hf O Hf O O O O O O Hf O O O O O Hf O Hf O O Hf Hf O O Hf O O O O O O O O O Hf O O O O Hf O O Hf Hf Hf O O Hf O Hf Hf O O O O O Hf O Li Li O Li O Al Li O O Li Al O Li O", "tags": "10000100011111010100010000011110100100011101110110011100100100010010101011121212111122212122221111112211112121212221212212112212111122222222112211111111111111", "positions_angstrom": [[5.269, 4.448, 10.235], [2.27, 1.735, 8.474], [4.449, 5.534, 6.276], [8.019, 7.15, 5.284], [8.524, 3.012, 6.508], [0.701, 4.344, 10.523], [5.318, 6.712, 5.536], [0.569, 9.319, 8.724], [6.514, 10.289, 7.774], [3.167, 0.839, 9.559], [1.57, 8.274, 11.516], [5.664, 8.601, 9.692], [0.215, 3.7, 14.735], [0.911, 0.81, 11.562], [6.81, 8.898, 8.592], [9.902, 3.79, 13.317], [5.598, 1.404, 5.911], [8.33, 9.096, 9.247], [6.651, 0.181, 6.176], [6.735, 7.722, 7.482], [9.37, 0.597, 7.927], [7.058, 0.574, 11.132], [8.494, 4.187, 7.621], [1.124, 5.967, 8.399], [9.398, 8.479, 6.975], [2.342, 7.92, 7.253], [1.857, 1.486, 6.886], [9.954, 3.334, 10.229], [4.658, 1.028, 10.164], [1.796, 7.892, 13.042], [8.391, 3.823, 12.69], [7.057, 4.287, 8.321], [5.397, 3.571, 14.527], [2.818, 5.676, 6.182], [5.484, 4.293, 8.666], [3.331, 1.565, 15.074], [4.62, 2.615, 6.409], [8.17, 0.663, 5.739], [8.886, 5.684, 7.205], [4.669, 8.314, 10.972], [0.677, 9.689, 11.405], [5.011, 6.805, 11.448], [1.88, 10.378, 6.654], [3.048, 8.37, 10.825], [10.293, 1.738, 10.682], [1.377, 5.746, 9.983], [4.791, 5.529, 7.872], [4.262, 5.36, 11.158], [5.002, 9.532, 12.011], [1.972, 9.331, 7.888], [1.638, 6.504, 6.933], [8.644, 3.741, 11.088], [1.026, 1.28, 13.073], [6.112, 2.277, 13.915], [9.27, 1.555, 6.604], [6.573, 7.714, 5.862], [0.798, 7.061, 10.732], [0.367, 1.914, 6.327], [4.869, 4.063, 5.677], [5.176, 1.315, 12.927], [4.868, 2.918, 8.01], [9.285, 6.987, 6.322], [3.149, 9.836, 8.88], [7.533, 2.546, 13.2], [9.59, 3.572, 8.649], [6.321, 9.27, 5.389], [5.555, 0.527, 11.475], [9.541, 9.507, 8.231], [2.338, 1.113, 10.906], [3.066, 2.214, 6.089], [2.952, 5.59, 10.225], [0.346, 6.641, 5.931], [3.516, 3.51, 15.784], [8.363, 9.66, 18.601], [4.898, 7.811, 17.539], [3.042, 0.783, 21.179], [6.494, 0.4, 18.97], [8.291, 9.874, 20.7], [3.206, 6.756, 17.321], [6.54, 7.47, 22.713], [4.638, 10.275, 14.903], [10.445, 2.24, 15.431], [10.265, 5.918, 18.737], [4.515, 9.625, 18.588], [10.041, 6.03, 21.19], [3.037, 4.656, 22.664], [8.295, 3.366, 22.286], [3.962, 4.658, 12.522], [4.793, 8.617, 22.284], [7.336, 8.233, 17.879], [1.293, 7.146, 20.898], [4.79, 1.901, 20.893], [4.792, 7.149, 20.895], [3.039, 9.907, 22.647], [2.722, 8.608, 18.336], [9.742, 1.824, 17.327], [9.755, 7.057, 13.624], [4.835, 0.081, 16.911], [7.941, 2.818, 17.465], [6.329, 1.216, 15.15], [10.04, 7.469, 22.713], [3.042, 6.03, 21.19], [3.07, 0.503, 19.102], [1.177, 4.472, 18.655], [5.979, 8.848, 15.169], [1.022, 0.604, 16.985], [6.54, 6.033, 21.187], [1.306, 10.006, 18.598], [10.045, 2.216, 22.707], [1.793, 3.886, 14.491], [8.292, 8.62, 22.285], [4.021, 5.483, 16.058], [8.296, 4.625, 20.707], [1.296, 1.9, 20.888], [1.287, 9.872, 20.7], [5.044, 3.012, 17.105], [6.544, 9.912, 22.656], [10.21, 8.657, 18.43], [4.797, 9.873, 20.701], [10.046, 4.658, 22.664], [6.378, 1.609, 17.192], [3.041, 2.213, 22.713], [6.89, 6.216, 15.843], [9.945, 4.779, 15.691], [4.787, 4.622, 20.708], [4.791, 3.366, 22.288], [10.498, 9.742, 14.76], [6.542, 4.659, 22.658], [0.666, 7.933, 14.66], [8.623, 6.028, 14.836], [1.475, 0.652, 14.957], [8.373, 0.282, 16.942], [8.29, 7.149, 20.896], [10.043, 0.781, 21.18], [6.541, 2.219, 22.709], [1.292, 8.616, 22.285], [6.541, 0.784, 21.182], [3.044, 7.466, 22.716], [10.041, 9.91, 22.655], [8.293, 1.9, 20.894], [9.982, 0.587, 19.082], [2.829, 5.805, 18.993], [1.294, 3.365, 22.286], [1.292, 4.621, 20.705], [5.887, 4.682, 16.242], [8.553, 3.87, 18.953], [1.347, 7.07, 16.521], [8.718, 9.625, 15.396], [7.617, 5.114, 13.262], [6.35, 7.744, 16.491], [2.45, 3.669, 12.743], [2.771, 9.536, 14.992], [9.357, 7.536, 16.076], [5.518, 5.174, 13.557], [10.301, 7.176, 17.5], [10.262, 3.138, 18.706], [8.632, 0.455, 10.53], [2.132, 3.66, 17.195]]}, "structure_after_r2SCAN": {"cell_angstrom": [10.5, 10.5, 28.0], "elements": "O O Si O O O O O O Si Si O Si Si Si O O O Si O O O Si O O O Si Si O O Si O O O Si O Si O O Si O O O O O Si O Si O Si Si O O Si Si Si O O O O O Si O O O O Si Si O O O O Hf Hf O Hf O O Hf O Hf O O Hf Hf O Hf O Hf O O O O O O Hf O O O O O Hf O Hf O O Hf Hf O O Hf O O O O O O O O O Hf O O O O Hf O O Hf Hf Hf O O Hf O Hf Hf O O O O O Hf O Li Li O Li O Al Li O O Li Al O Li O", "tags": "10000100011111010100010000011110100100011101110110011100100100010010101011121212111122212122221111112211112121212221212212112212111122222222112211111111111111", "positions_angstrom": [[5.25, 4.461, 10.234], [2.27, 1.735, 8.474], [4.449, 5.534, 6.276], [8.019, 7.15, 5.284], [8.524, 3.012, 6.508], [0.651, 4.393, 10.544], [5.318, 6.712, 5.536], [0.569, 9.319, 8.724], [6.514, 10.289, 7.774], [3.146, 0.838, 9.567], [1.543, 8.31, 11.527], [5.658, 8.612, 9.686], [0.065, 3.798, 14.751], [0.868, 0.848, 11.565], [6.81, 8.898, 8.592], [9.772, 3.848, 13.326], [5.598, 1.404, 5.911], [8.326, 9.103, 9.247], [6.651, 0.181, 6.176], [6.735, 7.722, 7.482], [9.37, 0.597, 7.927], [7.024, 0.655, 11.177], [8.494, 4.187, 7.621], [1.124, 5.967, 8.399], [9.398, 8.479, 6.975], [2.342, 7.92, 7.253], [1.857, 1.486, 6.886], [9.91, 3.373, 10.245], [4.628, 1.05, 10.174], [1.748, 7.917, 13.057], [8.272, 3.901, 12.681], [7.057, 4.287, 8.321], [5.235, 3.647, 14.553], [2.818, 5.676, 6.182], [5.484, 4.293, 8.666], [3.161, 1.658, 15.116], [4.62, 2.615, 6.409], [8.17, 0.663, 5.739], [8.886, 5.684, 7.205], [4.654, 8.341, 10.969], [0.641, 9.721, 11.424], [4.98, 6.826, 11.436], [1.88, 10.378, 6.654], [3.028, 8.418, 10.854], [10.256, 1.781, 10.682], [1.357, 5.772, 9.986], [4.791, 5.529, 7.872], [4.234, 5.379, 11.143], [4.996, 9.562, 12.0], [1.972, 9.331, 7.888], [1.638, 6.504, 6.933], [8.581, 3.786, 11.083], [0.956, 1.36, 13.066], [5.96, 2.363, 13.927], [9.27, 1.555, 6.604], [6.573, 7.714, 5.862], [0.784, 7.099, 10.722], [0.367, 1.914, 6.327], [4.869, 4.063, 5.677], [5.061, 1.372, 12.926], [4.868, 2.918, 8.01], [9.285, 6.987, 6.322], [3.149, 9.836, 8.88], [7.379, 2.656, 13.214], [9.59, 3.572, 8.649], [6.321, 9.27, 5.389], [5.514, 0.576, 11.494], [9.541, 9.507, 8.231], [2.3, 1.109, 10.905], [3.066, 2.214, 6.089], [2.932, 5.614, 10.204], [0.346, 6.641, 5.931], [3.351, 3.594, 15.847], [8.168, 9.748, 18.621], [4.731, 7.889, 17.612], [2.815, 0.882, 21.2], [6.288, 0.486, 18.992], [8.065, 9.973, 20.721], [3.029, 6.852, 17.358], [6.314, 7.568, 22.734], [4.466, 10.364, 14.918], [10.297, 2.34, 15.451], [10.044, 6.02, 18.716], [4.313, 9.733, 18.604], [9.815, 6.129, 21.211], [2.811, 4.755, 22.685], [8.068, 3.464, 22.307], [3.896, 4.692, 12.508], [4.566, 8.716, 22.305], [7.179, 8.294, 17.902], [1.066, 7.245, 20.919], [4.564, 2.0, 20.914], [4.565, 7.247, 20.916], [2.813, 10.006, 22.668], [2.524, 8.722, 18.31], [9.554, 1.918, 17.34], [9.69, 7.091, 13.616], [4.657, 0.164, 16.93], [7.758, 2.909, 17.463], [6.166, 1.301, 15.165], [9.813, 7.567, 22.734], [2.815, 6.128, 21.211], [2.857, 0.597, 19.124], [0.964, 4.581, 18.67], [5.74, 8.9, 15.217], [0.815, 0.672, 16.993], [6.314, 6.132, 21.208], [1.105, 10.102, 18.616], [9.819, 2.315, 22.728], [1.645, 4.0, 14.522], [8.065, 8.719, 22.306], [3.866, 5.571, 16.114], [8.07, 4.724, 20.728], [1.069, 1.999, 20.909], [1.06, 9.971, 20.721], [4.884, 3.088, 17.148], [6.317, 10.011, 22.677], [10.016, 8.752, 18.429], [4.57, 9.972, 20.722], [9.82, 4.757, 22.685], [6.205, 1.683, 17.204], [2.815, 2.312, 22.734], [6.735, 6.303, 15.844], [9.772, 4.872, 15.698], [4.56, 4.721, 20.728], [4.564, 3.464, 22.309], [10.374, 9.809, 14.72], [6.315, 4.758, 22.679], [0.57, 8.008, 14.643], [8.479, 6.135, 14.82], [1.308, 0.735, 14.972], [8.197, 0.362, 16.959], [8.063, 7.248, 20.917], [9.817, 0.88, 21.201], [6.315, 2.318, 22.73], [1.065, 8.715, 22.306], [6.315, 0.882, 21.202], [2.817, 7.565, 22.737], [9.814, 10.009, 22.676], [8.066, 1.999, 20.914], [9.772, 0.694, 19.101], [2.615, 5.92, 19.024], [1.068, 3.464, 22.307], [1.065, 4.72, 20.726], [5.738, 4.77, 16.274], [8.355, 4.01, 18.928], [1.17, 7.146, 16.532], [8.632, 9.643, 15.467], [7.508, 5.215, 13.226], [6.167, 7.809, 16.532], [2.35, 3.761, 12.79], [2.603, 9.62, 15.006], [9.186, 7.659, 16.047], [5.391, 5.265, 13.598], [10.11, 7.283, 17.482], [10.061, 3.242, 18.717], [8.575, 0.491, 10.51], [1.961, 3.738, 17.248]]}, "run_times": ["melt and quench of 2 cells with the learned potential PET-MAD, 64 runs (158 atoms): 1,994 to 8,509 s each on 4 vCPUs (AMD EPYC, Intel Xeon).", "r²SCAN relaxation, 126 runs (158 atoms): 89 to 1,089 s each on 16 vCPUs (AMD EPYC, Intel Xeon).", "HSE06 single point, 4 runs (158 atoms): 384 to 628 s each on 16 vCPUs (AMD EPYC, Intel Xeon)."]}